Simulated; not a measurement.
{"formula": "RbCuSbCl6", "space_group": "P1", "property": "relaxed structure and formation energy", "method": {"name": "r²SCAN+U+rVV10 (U = 3 eV on Cu)", "program": "dft", "known_error": "On oxides, oxysalts and halides of mono- and divalent Cu in our tests, each left out of the fit of its elements' energies, it missed measured formation enthalpies by 0.02 eV per atom on average. Its competing phases and elements may have used any of our builds. Put on one zero, their energies agreed within 0.13 meV per atom in nine of ten, but about one magnetic run in fifty ended in another state."}, "notes": ["A learned potential took the relaxation's first steps, and DFT finished it. No distortion of lower symmetry was looked for, except any that an order of spins or orbitals brings, so the crystal may be unstable against one.", "The values with spin–orbit coupling rest on a further run, with no atom moved and the spins started along c. All the others leave it out.", "The hull is built from a list of measured and predicted phases of these elements, in the same method. Most of those were relaxed by a learned potential and then loosely by DFT, which in a few left the potential's cell as it was.", "The energies of the metals with a U, and of O₂, F₂ and Cl₂, each have a shift that is fitted to measured formation enthalpies.", "A label such as Cl1 counts that element's sites, in the structure's order.", "The formation energy is relative to bcc Rb, Cu's fitted energy, rhombohedral Sb and Cl₂'s fitted energy.", "Our list of phases has no other structure of this formula, so none was compared.", "Its gap is called direct or indirect in the zone of the magnetic cell, which is twice as large as the crystal's primitive cell and folds its bands.", "In our tests on five chlorides and bromides, the gap in r²SCAN with a U was up to 1.5 eV too narrow.", "r²SCAN+U+rVV10 can choose the wrong magnetic order, or give one to a crystal that really has none."], "caution": "Some of these results are doubtful; see the notes after them.", "structure": {"cell": {"a": 6.522, "b": 7.211, "c": 5.827, "alpha": 91.08, "beta": 89.63, "gamma": 119.55}, "sites": [["Rb", "1a", 0, 0, 0], ["Cu", "1a", 0.6602, 0.332, 0.6521], ["Sb", "1a", 0.3375, 0.6706, 0.627], ["Cl", "1a", 0.0064, 0.7107, 0.4561], ["Cl", "1a", -0.0027, 0.4226, 0.8824], ["Cl", "1a", 0.4324, 0.9234, 0.9469], ["Cl", "1a", 0.3392, 0.2683, 0.4508], ["Cl", "1a", 0.5663, 0.5213, 0.9143], ["Cl", "1a", 0.713, 0.0813, 0.4543]], "relaxed_in": "r²SCAN+U+rVV10 (U = 3 eV on Cu)", "before_relaxation": {"source": "a calculated one from the Alexandria database", "space_group": "P1", "cell": {"a": 6.566, "b": 7.017, "c": 7.088, "alpha": 92.25, "beta": 95.04, "gamma": 115.31}, "sites": [["Rb", "1a", 0, 0, 0], ["Cu", "1a", 0.7116, 0.3328, 0.507], ["Sb", "1a", 0.3751, 0.6728, 0.5216], ["Cl", "1a", 0.0418, 0.676, 0.3188], ["Cl", "1a", 0.0516, 0.3706, 0.68], ["Cl", "1a", 0.4216, 0.9322, 0.7922], ["Cl", "1a", 0.4361, 0.3499, 0.2982], ["Cl", "1a", 0.6642, 0.5405, 0.7419], ["Cl", "1a", 0.6721, 0.0232, 0.352]]}}, "values": {"formation_energy_eV_per_atom": -1.174, "energy_above_hull_meV_per_atom": 54, "band_gap_eV": 1.38, "gap_is_direct": false, "least_direct_gap_eV": 1.42, "density_g_per_cm3": 3.37, "volume_Å3_per_atom": 26.48, "magnetic_order": "antiferromagnetic", "kind_of_order_is_decided_in_this_method": true, "net_moment_μB_per_formula_unit": 0.0, "formation_energy_with_spin_orbit_eV_per_atom": -1.17, "band_gap_with_spin_orbit_eV": 1.37, "dimensions_of_bonding": 3, "is_polar": true, "nearest_neighbours_Å": {"Cu–Cl": 2.24, "Sb–Cl": 2.44, "Rb–Cl": 3.14}, "neighbours": {"Rb": "11 Cl at 3.14 to 3.90 Å [1 more Cl at 4.20 Å]", "Cu": "6 Cl (4 at 2.24 to 2.38 and 2 at 2.80 to 3.11 Å) [CuCl₆ octahedron, uneven bonds, angles 74 to 102°]", "Sb": "6 Cl at 2.44 to 3.06 Å", "Cl1 and Cl3": "1 Sb at 2.44 to 2.53 Å, 1 Cu at 2.80 to 3.11 Å and 2 Rb at 3.14 to 3.77 Å", "Cl2": "1 Cu at 2.38 Å, 1 Sb at 2.55 Å (Cu–Cl–Sb 103°) and 1 Rb at 3.14 Å", "Cl4, Cl5 and Cl6": "1 Cu at 2.24 to 2.30 Å, 1 Sb at 2.81 to 3.06 Å and 2 Rb (1 at 3.24 to 3.44 and 1 at 3.79 to 3.90 Å)"}, "shortest_distances_of_other_pairs_Å": {"Cu–Sb": 3.86}, "lowest_mixture_of_other_formulas": [{"formula": "RbSb2Cl7", "space_group": "P-1", "share_of_atoms": 0.37, "formation_energy_eV_per_atom": -1.288, "structure_is_by_analogy": true}, {"formula": "Rb4CuSb2Cl12", "space_group": "C2/m", "share_of_atoms": 0.352, "formation_energy_eV_per_atom": -1.538, "structure_is_by_analogy": true}, {"formula": "CuCl2", "space_group": "C2/m", "share_of_atoms": 0.278, "formation_energy_eV_per_atom": -0.754, "structure_is_from": "the Materials Project"}], "energy_above_that_mixture_meV_per_atom": 54}, "notes_on_the_results": {"notes": ["The crystal's relaxation moved far from the starting structure.", "Through its 6 Cl, Cu shares edges with 3 Sb. Through its 6 Cl, Sb shares edges with 3 Cu. That count leaves out Rb.", "Occupations of the d shells' natural orbitals, out of 1 for each spin, with U = 3 eV on Cu: Cu, majority 1.00 × 3, 0.99 × 2 and minority 1.00 × 3, 0.99, 0.46.", "The electrons with a U may settle in several states, and this is the lowest that a search found in this cell."]}, "run_times": {"relaxation_and_ground_state": ["The learned potential PET-MAD, first guess at the structure, which DFT may not use (9 atoms): 17 s on 4 vCPUs (AMD EPYC).", "r²SCAN+U+rVV10 single point, 19 runs (spin-polarised): from 6 s (18 atoms, 12 k-points, light settings) to 52 s (9 atoms, 192 k-points) on 16 vCPUs, summing to 5.8 min.", "r²SCAN+U+rVV10 single point, 7 runs (9 atoms, 36 k-points, light settings): from 12 s to 24 s (spin-polarised) on 4 vCPUs (Intel Xeon), summing to 2.4 min.", "r²SCAN+U+rVV10 search for the lowest filling of the orbitals, 2 runs (spin-polarised, light settings): 33 s (9 atoms, 12 k-points) and 41 s (18 atoms, 6 k-points) on 4 vCPUs (Intel Xeon).", "r²SCAN+U+rVV10 relaxation, 2 runs (9 atoms, spin-polarised): 20 s (96 k-points, 2 steps) and 89 s (72 k-points, 16 steps) on 16 vCPUs (Intel Xeon).", "r²SCAN+U+rVV10 single point with band energies, 4 runs (18 atoms, spin-polarised): from 20 s (18 k-points, bands at 15 k-points) to 83 s (96 k-points, bands at 111 k-points) on 16 vCPUs (Intel Xeon), summing to 3.9 min.", "r²SCAN+U+rVV10+SOC single point with band energies (18 atoms, 18 k-points, bands at 15 k-points): 44 s on 16 vCPUs (Intel Xeon).", "Together these used 3.5 vCPU-hours."]}}